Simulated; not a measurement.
{"formula": "Ba4SrIn2", "space_group": "R-3m", "property": "Bader charges", "method": {"name": "r²SCAN, with Bader's analysis of the density", "program": "our DFT code", "known_error": "In our tests on over 100 crystals, our DFT code's and VASP's mean charges of an element differed by 0.01 e in the median, and by about 0.3 e at most, in perchlorates, where our DFT code's match a calculation with all the electrons."}, "notes": ["Sites are numbered by element in the order of the structure's list, and are given only where an element's atoms differ by 0.05 e or more.", "A Bader charge is not an oxidation state: in a salt it's usually smaller, and in an alloy it also counts how the atoms share the space.", "Our own script averages the atoms' charges, and gives any maximum of the density on a bond between two like atoms of a non-metal or metalloid to those atoms.", "Electrons between the atoms, as in an electride, count as an atom's unless the density has a maximum there."], "caution": "The crystal's structure or ground state is in some doubt; see the notes after the results.", "structure": {"cell": {"a": 6.079, "c": 29.639}, "sites": [["Ba", "6c", 0, 0, 0.1351], ["Ba", "6c", 0, 0, 0.3937], ["Sr", "3a", 0, 0, 0], ["In", "6c", 0, 0, 0.2627]], "relaxed_in": "r²SCAN", "starting_structure": "a calculated one from the Alexandria database"}, "values": {"mean_charges_e": {"Ba": 0.89, "Sr": 1.09, "In": -2.32}, "charges_of_unlike_sites_e": {"Ba1": 0.83, "Ba2": 0.95}, "mean_basin_volumes_Å3": {"Ba": 38.7, "Sr": 27.9, "In": 66.8}}, "ground_state": {"method": "r²SCAN", "program": "our DFT code", "energy_above_hull_meV_per_atom": 44, "magnetic_order": "ferromagnetic", "kind_of_order_is_decided_in_this_method": false}, "notes_on_the_results": {"notes": ["The remaining notes are on the crystal's structure and ground state.", "The magnetic order is undecided, since a rougher run with opposed spins, which are slight within the atomic spheres, ended near or below parallel spins and wasn't followed up. DFT often gives a metal weak moments that the real one lacks, so this one's may not be real."]}, "run_times": {"this_property": ["Our DFT code, r²SCAN single point with Bader charges (7 atoms, 256 k-points, spin-polarised): 64 s on 4 vCPUs (AMD EPYC)."]}}